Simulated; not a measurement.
{"formula": "Sr5(PO4)3F", "space_group": "P6_3/m", "property": "core-level shift in X-ray photoemission", "of": {"line": "O 1s", "reference": "IrO₂, in space group 136"}, "method": {"name": "r²SCAN without spin–orbit coupling, with a core electron taken out of one atom in a supercell of 84 atoms, and the valence electrons relaxed (ΔSCF). Our own script subtracts the reference crystal's result", "program": "VASP 6.6.1, with our DFT code and pydefect 0.10.1 for a charged supercell's images", "known_error": "In our tests on 16 lines of oxides with a gap, 11 shifts were 0.4 to 1.5 eV above the measured ones, by 1.1 on average, and the others, which were Ti's and those of the narrow-gap Bi₂O₂Se, were up to 0.8 below them."}, "notes": ["The hole leaves the supercell charged. The screening part includes a correction of +0.66 eV for its periodic images, with the electrons' permittivity of 2.7 that our DFT code gives in r²SCAN.", "Counted from the valence band's top, as the known error's measurements of such crystals are too, a shift tells as much of that top as of the atom's charge. Counted from the Fermi level, as most spectra are, the line would lie higher by up to that top's real distance from the conduction band. The top is r²SCAN's, whose error differs between kinds of state, so a small shift between two crystals with unlike tops may be the functional's.", "The sites of O are numbered as the structure lists them, and a value without a site is the mean over its atoms.", "A positive shift is a higher binding energy than the reference's. The initial-state part is from the level's depth in the ground state, and the screening part is positive where the hole is screened less well than in the reference. Satellites, vibrations and surfaces are left out.", "The level's depth is from the crystal's own cell, and the screening part from two runs of the supercell with the same settings, with the hole and without. There the hole's atom is a species of its own, and the others may have softer PAW files.", "The reference was calculated at its measured structure.", "The remaining notes are on the crystal's structure and ground state.", "The gap in r²SCAN is typically 20 to 30% too narrow, by our tests."], "structure": {"cell": {"a": 9.725, "c": 7.299}, "sites": [["Sr", "4f", "1/3", "2/3", -0.0003], ["Sr", "6h", 0.0143, 0.2545, 0.25], ["P", "6h", 0.4001, 0.3679, 0.25], ["O", "6h", 0.1494, 0.6688, 0.25], ["O", "6h", 0.5362, 0.1197, 0.25], ["O", "12i", 0.0845, 0.3448, 0.5789], ["F", "2a", 0, 0, 0.25]], "relaxed_in": "r²SCAN", "starting_structure": "a measured one from the Crystallography Open Database"}, "values": {"binding_energy_from_the_valence_band_top_eV": 528.93, "binding_energy_shift_eV": -1.07, "initial_state_part_eV": -3.87, "screening_part_eV": 2.8, "binding_energy_from_the_valence_band_top_by_site_eV": {"O1": 529.08, "O2": 529.0, "O3": 528.83}, "binding_energy_shift_by_site_eV": {"O1": -0.92, "O2": -1.0, "O3": -1.17}, "initial_state_part_by_site_eV": {"O1": -3.72, "O2": -3.84, "O3": -3.95}, "screening_part_by_site_eV": {"O1": 2.8, "O2": 2.84, "O3": 2.78}, "counted_from": "the valence band's top", "reference_counted_from": "the Fermi level"}, "ground_state": {"method": "r²SCAN", "program": "our DFT code", "energy_above_hull_meV_per_atom": 0, "magnetic_order": "none"}, "run_times": {"this_property": ["Our DFT code, r²SCAN DFPT permittivity and Born charges with their ground state (42 atoms, 36 k-points, further k-points of its own for the field's response): 39 s on 16 vCPUs (AMD EPYC).", "pydefect, image-charge correction: 2 s on 4 vCPUs (AMD EPYC).", "Its runs, timed or not, include those on its reference."]}}